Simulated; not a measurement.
{"step": "HfBr4* + SiH3* → HfBr3* + SiH3Br*", "face": "HfSi(210)", "about": "Part of a network of reactions for the thermal atomic layer deposition of HfSi on itself. The slab was cut from the crystal at rev-vdW-DF2's lattice (a = 6.878, b = 3.778, c = 5.234 Å), and is 6.0 Å thick, with its lowest 42% of atoms held and Si outermost. In rev-vdW-DF2 it had the lowest surface energy of 39 endings of 9 low-index faces that aren't polar, each in its smallest cell, at chemical potentials midway between those of the film's equilibria with its two neighbouring solids. In rev-vdW-DF2's tests of this slab with Cl, CO and an adatom, a finer k-mesh than the energies' moved an energy of adsorption by up to 0.004 eV (0.2%), a wider cell (where the site was the same) by 0.009 eV (0.5%), and more held layers by 0.07 eV (4.1%), where the percentages are of those energies' mean size.", "method": "Plane-wave PAW DFT in our DFT code. rev-vdW-DF2 made the structures and vibrations, from starts that learned potentials proposed, and r²SCAN+rVV10, optB88-vdW and RPBE are single points on those structures. optB88-vdW is close kin to rev-vdW-DF2, so their agreement shows little, and RPBE has no dispersion, so it binds large fragments too weakly. A star marks what is adsorbed. Each fragment is alone in its cell on a clean face, where a film that grows is crowded and rough. Energies are electronic, with no zero-point energy unless they say so. The slab is Hf24Si24, with its lowest 20 atoms held, in a cell of 1.07 nm² by 22.5 Å, with a dipole correction. Its k-mesh is 2×2 shifted for structures and 3×3 for energies, which are extrapolated from a Gaussian smearing of 0.2 eV. Each energy had a search for lower electronic states. rev-vdW-DF2's also tested for a magnet, and the other methods have spin only where it found one. Wavenumbers are with the slab held still, so by the reduced mass the stretch of a bond to one of its atoms is too low, by up to about half where that atom is much the lighter. Reactants and products are each at their lowest found, and apart, from runs that aren't among those timed here. For a metal complex that any cycle doses, a whole silane, H2, O2, O3 and N2O, that is only among the forms in which it lands from the gas. Atoms count as bonded within 1.22 times the sum of their covalent radii plus 0.1 Å, and hollows of different stacking aren't told apart.", "search": "The learned potential PET-MAD began 18 scans and 40 guesses with the bonds half made, and refined the lowest, which it also tried at 24 other places. Another learned potential climbed from 32 copies of the lowest tops. DFT tried 2 of the lowest paths, and a lower one may exist. Moves between sites and conformers are taken to be faster than the step. One calculator jumped between all these structures, which is the likely cause of any warning on its trajectory's energy.", "known_errors": ["Against 15 barriers of small molecules on Ru, Rh, Ir and NiAl, derived from measurements (three are those of functionals that match molecular beams, one of them RPBE), the mean absolute error was 0.41 eV (46% of the mean size) in rev-vdW-DF2, 0.50 (55%) in r²SCAN+rVV10, 0.35 (39%) in optB88-vdW and 0.16 (18%) in RPBE. On average rev-vdW-DF2 put the 7 from the gas 0.56 eV (77%) too low, the 5 splittings on the surface 0.29 eV (31%) too low and the 3 recombinations 0.28 eV (22%) too high. In rev-vdW-DF2, 29 differences between them of over 0.2 eV (0.87 on average) were 58% off, and 86% had the right sign. So rev-vdW-DF2 missed our pass mark (0.2 eV and 25%, with differences under 50% off and 85% right in sign). RPBE met it. Trends between faces are barely tested. No measured case had a halogen, a precursor or a large ligand, or was on Mo or a silicide.", "In all 26 whole reactions that were checked against tabulated enthalpies (of metal halides, carbonyls and RuO₄), all four methods put the way from the gaseous precursor to the film too far uphill, by a mean 1.6 to 1.9 eV a molecule (47% to 57% of the mean size). Their spread doesn't show this error, and how it's shared among the steps is unknown.", "A random 162 steps were searched again on PET-MAD alone, about three times as hard and from another seed. In rev-vdW-DF2 its top was over 0.1 eV lower (about 14% of a typical barrier) in 24, and that much higher in 11. Only 10 of the lower ones were converged saddles that lead to the products, and those were at most 0.5 eV lower.", "As a test of the program alone, VASP made r²SCAN+rVV10 single points on the same structures for 1099 steps of smaller fragments without spin. Its barriers differed from our DFT code's by a mean 0.004 eV (0.6% of their mean size), and by at most 0.03."], "outcome": "The top is a saddle that was converged on DFT's forces, with a negative curvature along its mode. DFT relaxations from its two sides gave the structures before and after it. Those could stop at 0.05 eV/Å, so either may be a shelf and no true minimum.", "top_above_the_reactants_eV": {"r²SCAN+rVV10": 1.44, "optB88-vdW": 1.35, "RPBE": 1.27}, "reaction_energy_eV": {"rev-vdW-DF2": 0.3, "r²SCAN+rVV10": 0.33, "optB88-vdW": 0.34, "RPBE": 0.27, "range": "0.07 eV, 23% of their mean size (0.04 eV without RPBE)", "signs": "agree"}, "rates": {"about": "By transition-state theory, at kT/h over the highest in free energy of the top and the two sides, with no tunnelling, diffusion or count of equivalent paths. Where two fragments meet, a constant is per site, and is to be multiplied by both coverages. The adsorbate's atoms vibrate harmonically on a rigid slab, with imaginary modes and those under 50 cm⁻¹ raised to that, which understates the entropy of what is loosely bound.", "°C": [200, 300, 400], "forward": {"rev-vdW-DF2_zero_point_change_to_the_top_eV": 0.0, "rev-vdW-DF2_prefactor_over_the_top_at_300_°C_per_s": "1.2e+13", "log10_rate_constant_per_s": {"rev-vdW-DF2": [-1.8, 0.8, 2.7], "r²SCAN+rVV10": [-2.3, 0.4, 2.3], "optB88-vdW": [-1.3, 1.3, 3.0], "RPBE": [-0.5, 1.9, 3.6], "range": [1.8, 1.5, 1.3], "range_without_RPBE": [1.0, 0.9, 0.7]}}, "backward": {"rev-vdW-DF2_zero_point_change_to_the_top_eV": 0.0, "rev-vdW-DF2_prefactor_over_the_top_at_300_°C_per_s": "2.2e+12", "log10_rate_constant_per_s": {"rev-vdW-DF2": [0.6, 2.7, 4.1], "r²SCAN+rVV10": [0.4, 2.5, 4.0], "optB88-vdW": [1.5, 3.4, 4.8], "RPBE": [1.7, 3.5, 4.9], "range": [1.3, 1.0, 0.9], "range_without_RPBE": [1.1, 0.9, 0.8]}}}, "in_rev-vdW-DF2": {"apart": {"HfBr4*": "Hf to 3 Hf and 2 Si; Br to 1 Hf (×3)", "SiH3*": "Si to 2 Hf and 1 Si; H to 1 Hf (×2)", "HfBr3*": "Hf to 3 Hf and 2 Si; Br to 1 Hf (×3)", "SiH3Br*": "Si to 2 Hf and 1 Si; H to 1 Hf (×2); Br to 1 Hf"}, "along_the_path": {"before": {"eV_against_the_top_on_the_structures_mesh": -1.53, "parting_Hf1–Br2_Å": 2.7, "forming_Br2–Si6_Å": 4.32, "bonded": "Hf to 3 Hf and 2 Si; Br to 1 Hf (×3); Si to 2 Hf and 1 Si; H to 1 Hf (×2)"}, "top": {"eV_against_the_top_on_the_structures_mesh": 0.0, "parting_Hf1–Br2_Å": 5.23, "forming_Br2–Si6_Å": 2.42, "bonded": "Hf to 3 Hf and 2 Si; Br to 1 Hf (×2); Si to 2 Hf and 1 Si; H to 1 Hf (×2)"}, "after": {"eV_against_the_top_on_the_structures_mesh": -0.86, "parting_Hf1–Br2_Å": 5.28, "forming_Br2–Si6_Å": 2.29, "bonded": "Hf to 3 Hf and 2 Si; Br to 1 Hf (×2); Si to 2 Hf; H to 1 Hf (×2)"}}, "at_the_top": {"bonds_to_the_slab_Å": {"Hf1–Si(s)": [2.67, 2.72], "Hf1–Hf(s)": [3.43, 3.5, 3.54], "Br4–Hf(s)": [2.75], "Br5–Hf(s)": [2.83], "Si6–Si(s)": [2.46], "Si6–Hf(s)": [2.95, 3.01], "H8–Hf(s)": [2.08], "H9–Hf(s)": [1.93]}, "own_bonds_Å": {"Hf1–Br3": 2.5, "Hf1–Br4": 2.58, "Hf1–Br5": 2.56, "Br2–Si6": 2.42, "Si6–H7": 1.49, "Si6–H8": 1.58, "Si6–H9": 1.7}, "bader_charge_e": -0.68, "bader_charges_e": {"Hf1": 1.73, "Br2": -0.62, "Br3": -0.56, "Br4": -0.58, "Br5": -0.58, "Si6": 1.83, "H7": -0.6, "H8": -0.66, "H9": -0.64}, "work_function_eV": {"clean": 4.4, "with_it": 4.91}, "d_band_centre_of_the_bonded_atoms_when_clean_eV": 1.41, "largest_move_of_a_slab_atom_Å": 0.19, "wavenumbers_cm-1": "51i 16 39 43 47 62 70 72 80 101 115 120 127 200 210 234 246 256 314 501 664 831 1053 1157 1631 1636 2124", "structure_Å": "Hf1 0.00 0.00 1.75; Br2 2.37 -4.54 2.83; Br3 -1.97 -0.60 3.17; Br4 0.26 2.48 2.41; Br5 2.24 -1.01 2.47; Si6 0.53 -5.72 1.77; H7 -0.03 -5.93 3.13; H8 -0.15 -4.41 1.22; H9 -0.66 -6.88 1.41; Si(s) 0.53 0.29 -0.90; Hf(s) -2.18 0.27 -0.88; Hf(s) 2.31 -1.76 -0.26; Hf(s) -0.01 2.83 -0.31; Si(s) -0.46 -1.87 -0.09; Hf(s) 0.19 -4.39 -0.83; Hf(s) -0.43 -7.60 -0.37; Si(s) 2.02 -6.55 0.00"}}, "notes_on_the_results": {"doubts": ["The minimum just before the top, with the reactants side by side, lies 0.13 eV below them apart, so the barrier from there is that much higher."]}, "run_times": ["a search for a fragment's poses with the learned potential PET-MAD (53 atoms): 416 s on 16 vCPUs (Intel Xeon).", "a search for a step's saddles with the learned potential PET-MAD (57 atoms): 1,219 s on 16 vCPUs (Intel Xeon).", "rev-vdW-DF2 search for a saddle and its ends in our DFT code, with the learned potential PET-MAD choosing the steps (57 atoms): 594 s on 16 vCPUs (Intel Xeon).", "rev-vdW-DF2 relaxation of a slab in our DFT code (48 atoms): 69 s on 16 vCPUs (Intel Xeon).", "rev-vdW-DF2 single point on a slab in our DFT code, with a search for lower electronic states, 3 runs (48 to 57 atoms): 25 to 248 s each on 16 vCPUs (AMD EPYC, Intel Xeon).", "r²SCAN+rVV10 single point on a slab in our DFT code, with a search for lower electronic states, 2 runs (48 to 57 atoms): 90 to 95 s each on 16 vCPUs (AMD EPYC).", "optB88-vdW single point on a slab in our DFT code, with a search for lower electronic states, 2 runs (48 to 57 atoms): 50 to 99 s each on 16 vCPUs (AMD EPYC, Intel Xeon).", "RPBE single point on a slab in our DFT code, with a search for lower electronic states, 2 runs (48 to 57 atoms): 24 to 94 s each on 16 vCPUs (AMD EPYC, Intel Xeon).", "searches for saddles and their ends with a learned potential, and not DFT (57 atoms): 30 s on one shared H100.", "rev-vdW-DF2 force constants of an adsorbate by finite differences in our DFT code, 2 runs (57 atoms): 240 to 326 s each on 16 vCPUs (AMD EPYC)."]}